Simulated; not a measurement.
{"formula": "Y5ScMg4", "space_group": "P4/mmm", "property": "a calculation that gave no result", "of": {"calculation": "magnetocrystalline anisotropy", "settings": {"functional": "r2SCAN", "self-consistent": false}}, "method": {"name": "magnetocrystalline anisotropy, for the crystal as relaxed in r²SCAN", "program": "dft"}, "notes": ["The remaining notes are on the crystal's structure and ground state.", "r²SCAN can give a metal moments that are too large, or that the real one lacks, and can choose the wrong order."], "structure": {"cell": {"a": 3.753, "c": 19.921}, "sites": [["Y", "1a", 0, 0, 0], ["Y", "2g", 0, 0, 0.1957], ["Y", "2g", 0, 0, 0.3947], ["Sc", "1d", 0.5, 0.5, 0.5], ["Mg", "2h", 0.5, 0.5, 0.0982], ["Mg", "2h", 0.5, 0.5, 0.2949]], "relaxed_in": "r²SCAN", "starting_structure": "a calculated one from the Alexandria database"}, "ground_state": {"method": "r²SCAN", "program": "dft", "energy_above_hull_meV_per_atom": 21, "magnetic_order": "antiferromagnetic"}, "notes_on_the_results": {"notes": ["The anisotropy is not settled, since the spins' response to spin–orbit coupling could not be solved."]}, "run_times": {"this_calculation": ["r²SCAN single point with force-theorem magnetic anisotropy, stopped by an error (20 atoms, 98 k-points, spin-polarised): 4.8 min on 16 vCPUs (AMD EPYC)."]}}